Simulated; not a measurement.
{"formula": "PtCu4Ag", "space_group": "P-1", "property": "plasma frequency and Fermi velocity", "method": {"name": "r²SCAN", "program": "The DFT code and BoltzTraP2 26.3.1", "known_error": "In our tests on 28 metals, its plasma frequencies missed the measured ones by 13% in the median and were mostly too high, most of all in the magnets Fe and FeSn, at 1.7 and 2.6 times the measured."}, "notes": ["BoltzTraP2 interpolated the bands from 14893 irreducible k-points. The sums over the Fermi surface are at 300 K, without spin–orbit coupling. The plasma frequency is Drude's, unscreened. All electrons are taken to have one mean free path λ, which isn't calculated. Correlations that make electrons heavier are left out."], "values": {"plasma_frequency_eV": 6.15, "rms_fermi_velocity_1e5_m_per_s": 7.42, "resistivity_times_mean_free_path_1e-16_ohm_m2": 10.1, "lowest_plasma_frequency_eV": 5.87, "highest_plasma_frequency_eV": 6.39, "resistivity_times_mean_free_path_along_best_axis_1e-16_ohm_m2": 9.37, "resistivity_times_mean_free_path_along_worst_axis_1e-16_ohm_m2": 10.9}, "structure": {"cell": {"a": 5.118, "b": 5.284, "c": 6.347, "alpha": 87.81, "beta": 73.79, "gamma": 73.79}, "sites": [["Pt", "2i", 0.0488, 0.23, 0.1843], ["Cu", "2i", 0.0659, 0.7365, 0.187], ["Cu", "2i", 0.2665, 0.9293, 0.4652], ["Cu", "2i", 0.393, 0.4022, 0.8727], ["Cu", "2i", 0.3916, 0.914, 0.8593], ["Ag", "2i", 0.2883, 0.4131, 0.4702]], "relaxed_in": "r²SCAN", "starting_structure": "a calculated one from the Alexandria database"}, "ground_state": {"method": "r²SCAN", "program": "dft", "energy_above_hull_meV_per_atom": 87, "magnetic_order": "none"}, "notes_on_the_results": {"notes": ["The plasma frequency is 6.39 eV at 9° from the normal to the bc plane, 6.16 at 10° from [01−1] and 5.87 at 9° from [011], with a root mean square of 6.15. On their own k-mesh, these sums have 0.35 states per eV and atom at the Fermi level.", "The resistivity times λ is 9.37 × 10⁻¹⁶ Ω m² at 19° from the normal to the bc plane, 10.1 at 17° from [01−1] and 10.9 at 9° from [111], with a harmonic mean of 10.1."]}, "run_times": {"this_property": ["r²SCAN single point with band energies, 39 runs (12 atoms, 288 k-points): from 12 s (bands at 244 k-points) to 1.8 min (bands at 709 k-points) on 16 vCPUs, summing to 25 min.", "BoltzTraP2, band interpolation and Boltzmann transport, 3 runs (12 atoms, 6 bands): from 6 s (244 irreducible k-points) to 16 s (1,924 irreducible k-points) on 4 vCPUs (AMD EPYC), summing to 29 s.", "BoltzTraP2, band interpolation and Boltzmann transport, 2 runs (12 atoms, 6 bands): 61 s (5,202 irreducible k-points) and 11 min (14,893 irreducible k-points) on 32 vCPUs (Intel Xeon).", "Together these used 13 vCPU-hours."]}}